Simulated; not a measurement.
{"formula": "BaMgSnS4", "space_group": "Fdd2", "property": "Mössbauer parameters", "of": {"nucleus": "119Sn"}, "method": {"name": "r²SCAN+rVV10", "program": "dft", "known_error": "In our tests its isomer shifts missed 27 measured ones by 0.12 mm/s on average, and its splittings were typically a quarter off, and too large for tin(II)."}, "notes": ["The parameters are for atoms at rest. Velocities are for the γ ray of 23.87 keV. The splitting has the sign of eQVzz, for the excited level's tabulated quadrupole moment Q of −132 mb (Stone, IAEA, INDC(NDS)-0833, 2021). A site's number counts its element's sites in the structure's order.", "The isomer shift is against CaSnO₃ or SnO₂, from the density at the nucleus by a straight line that is fitted to the measured shifts of 27 sites. How well it ranks similar crystals hasn't been tested.", "Spin–orbit coupling is left out, which can move the gradients at and beside Sn. In our tests it moved some heavy elements' by next to nothing, and Bi's in Bi₂Se₃ by over half.", "The remaining notes are on the crystal's structure and ground state.", "The gap in r²SCAN+rVV10 is typically 20 to 30% too narrow, by our tests."], "values": {"sites": {"Sn1": {"isomer_shift_mm_per_s": 1.28, "quadrupole_splitting_mm_per_s": 0.5, "Vzz_1e21_V_per_m2": -5.98, "asymmetry": 0.3, "Vzz_axis": "at 16° to its shortest bond (to S)"}, "Sn2": {"isomer_shift_mm_per_s": 1.28, "quadrupole_splitting_mm_per_s": 0.44, "Vzz_1e21_V_per_m2": -5.2, "asymmetry": 0.28, "Vzz_axis": "at 24° to its shortest bond (to S)"}}, "mean_isomer_shift_mm_per_s": 1.28}, "structure": {"cell": {"a": 21.543, "b": 21.854, "c": 12.987}, "sites": [["Ba", "8a", 0, 0, 0], ["Ba", "8a", 0, 0, 0.4971], ["Ba", "16b", 0.0012, 0.2477, 0.9984], ["Mg", "16b", 0.0739, 0.3747, 0.2841], ["Mg", "16b", 0.1113, 0.376, 0.7514], ["Sn", "16b", 0.0698, 0.125, 0.2091], ["Sn", "16b", 0.1132, 0.1247, 0.7482], ["S", "16b", 0.0296, 0.1237, 0.8676], ["S", "16b", 0.0301, 0.3757, 0.6248], ["S", "16b", 0.0457, 0.1264, 0.3876], ["S", "16b", 0.0448, 0.3744, 0.1049], ["S", "16b", 0.1234, 0.0406, 0.1301], ["S", "16b", 0.1232, 0.0417, 0.6271], ["S", "16b", 0.1236, 0.2088, 0.1283], ["S", "16b", 0.1223, 0.209, 0.6297]], "relaxed_in": "r²SCAN+rVV10", "starting_structure": "a guess, made by putting other elements into another crystal's structure, and relaxing or resizing it with learned potentials"}, "ground_state": {"method": "r²SCAN+rVV10", "program": "dft", "energy_above_hull_meV_per_atom": 15, "magnetic_order": "none"}, "notes_on_the_results": {"notes": ["By Löwdin's projections, Sn1's valence shell holds 1.15 s and 2.00 p electrons, of which the p orbital along the axis of Vzz holds 0.69 electrons, and the two across it 0.66 each on average; Sn2's valence shell holds 1.15 s and 2.00 p electrons, of which the p orbital along the axis of Vzz holds 0.69 electrons, and the two across it 0.66 each on average. These counts move charge from anions to cations, so they compare only between sites with like neighbours, and to about 0.03 electron. In our tests an imbalance of under 0.2 electron followed the gradient poorly. In a few test crystals an s electron was worth about +3.6 mm/s of shift, and a p electron −0.4."]}, "run_times": {"this_property": ["r²SCAN+rVV10 single point with electric field gradients (56 atoms, 3×3×3 k-mesh): 42 s on 16 vCPUs (AMD EPYC).", "r²SCAN+rVV10 single point (56 atoms, 3×3×3 k-mesh): 1.8 min on 16 vCPUs (Intel Xeon).", "Together these used 40 vCPU-minutes."]}}